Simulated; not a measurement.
{"formula": "CsYMnSe3", "space_group": "Cmcm", "property": "altermagnetism and spin splitting", "method": {"name": "r²SCAN+rVV10", "program": "dft", "known_error": "Its classing of a given order agreed with a second analysis for all 137 antiferromagnets in our tests, so it is as sure as the calculated order and structure."}, "notes": ["In the calculated order, spins are opposed in all of the Mn–Mn pairs at 4.17 Å and in none at 5.65 Å. The real crystal's pattern can be another.", "The remaining notes are on the crystal's structure and ground state.", "Without a U, the gap in r²SCAN+rVV10 of a compound with moments on an open d shell can be several times too narrow.", "r²SCAN+rVV10 can choose the wrong magnetic order, or give one to a crystal that really has none."], "values": {"is_altermagnet": false, "largest_spin_moment_within_a_sphere_μB": 4.13}, "structure": {"cell": {"a": 4.17, "b": 15.766, "c": 11.017}, "sites": [["Cs", "4c", 0, 0.2601, 0.25], ["Y", "4a", 0, 0, 0], ["Mn", "4c", 0, 0.5404, 0.25], ["Se", "4c", 0, 0.9468, 0.25], ["Se", "8f", 0, 0.3804, 0.5553]], "relaxed_in": "r²SCAN+rVV10", "starting_structure": "a calculated one from the Materials Project"}, "ground_state": {"method": "r²SCAN+rVV10", "program": "dft", "energy_above_hull_meV_per_atom": 0, "magnetic_order": "antiferromagnetic"}, "notes_on_the_results": {"notes": ["It isn't an altermagnet, since a translation takes one spin's atoms to the other's, which makes the two spins' bands the same at every k-point. None of the orders that were searched is one."]}}